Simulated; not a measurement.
{"formula": "Ag4CdSi2S7", "space_group": "Cc", "property": "point defect", "of": {"defect": "Ag vacancy", "site": ["Ag", "4a", 0.219, 0.3033, 0.077]}, "method": {"name": "r²SCAN supercell at one k-point, searched from several starting structures in PBEsol, corrected for its size, and set against HSE06's band edges", "program": "VASP 6.6.1, with our DFT code for the band edges and the permittivity, and pydefect 0.10.1 for the correction"}, "notes": ["Only the nearest neighbours are listed, so longer bonds may be left out.", "The remaining notes are on the crystal's structure and ground state.", "r²SCAN puts Cu's and Ag's filled d levels too high, so such a compound's gap is typically 0.6 to 1.1 eV too narrow, and can close."], "caution": "Some of these results are doubtful; see the notes after them.", "values": {"host_band_gap_eV": 2.38, "stable_charges": [0, -1], "further_charges_may_be_stable": true, "transition_levels": [{"charges": "0/-1", "above_valence_band_eV": null, "below_conduction_band_eV": null}], "formation_energy_with_fermi_level_at_valence_band_top_eV": {"+1": 0.8, "0": null, "-1": 1.15}, "formation_energy_with_fermi_level_in_mid_gap_eV": -0.04, "growth_for_these_energies": {"favours_the_defect": "most", "chemical_potentials_from_elements_at_0_K_eV": {"Ag": -0.28}, "in_equilibrium_with": ["elemental S", "solid SiS₂ from the Materials Project", "solid Ag₁₀Si₃S₁₁ from the Materials Project"]}, "opposite_growth": {"chemical_potentials_from_elements_at_0_K_eV": {"Ag": 0.0}, "in_equilibrium_with": ["elemental Ag"], "adds_to_formation_energy_eV": 0.28}}, "structure": {"cell": {"a": 17.219, "b": 6.712, "c": 10.566, "beta": 93.35}, "sites": [["Ag", "4a", 0, 0.1034, 0], ["Ag", "4a", 0.0675, 0.2875, 0.3618], ["Ag", "4a", 0.219, 0.3033, 0.077], ["Ag", "4a", 0.2705, 0.1688, 0.46], ["Cd", "4a", 0.426, 0.1659, 0.1719], ["Si", "4a", 0.1362, 0.1856, 0.7157], ["Si", "4a", 0.3457, 0.3276, 0.7883], ["S", "4a", 0.0475, 0.3237, 0.8185], ["S", "4a", 0.1088, 0.1121, 0.1717], ["S", "4a", 0.1591, 0.3472, 0.5535], ["S", "4a", 0.2416, 0.1769, 0.8528], ["S", "4a", 0.3173, 0.3661, 0.2633], ["S", "4a", 0.3861, 0.1952, 0.6218], ["S", "4a", 0.4312, 0.2795, 0.9381]], "relaxed_in": "r²SCAN", "starting_structure": "a guess, made by putting other elements into another crystal's structure, and relaxing or resizing it with learned potentials"}, "ground_state": {"method": "r²SCAN", "program": "our DFT code", "energy_above_hull_meV_per_atom": 5, "magnetic_order": "none"}, "notes_on_the_results": {"notes": ["Charges from +1 to −1 were calculated, in a supercell of 84 atoms whose images lie 10.6 Å apart. There, at one mean-value k-point, away from Γ, VASP relaxed ten defect structures with PBEsol, and then, with r²SCAN, the best at each charge that the defect held. A relaxation stops, often at its first step in the second functional, once it is predicted to gain under 4 meV more in the first or 8 meV in the second, and that gain is counted. One that runs out of steps may have up to 50 meV left. The size correction (after Kumagai and Oba) uses a static permittivity of 9.4 to 9.5 by axis. Of three sites it is on the one that is lowest at a charge of −1, by 0.10 and 0.13 eV in PBEsol. Its other charges were started only there, and on another site its levels may differ. Of the four sites that Ag has, only three were calculated.", "Aligned by the mean electrostatic potential, HSE06's valence-band top lies 0.50 eV below r²SCAN's, and its conduction-band bottom 0.19 eV above r²SCAN's, whose gap is 1.69 eV with the supercell's settings. Unless it is said below, a deep level stays put while those edges move, so its depth changes by that edge's shift.", "The level (0/−1) isn't settled: at a charge of 0, the search for a trapped hole found only one that has at most a quarter of its orbital on any one atom, and whose depth this method can't give. Such a carrier can still be a small polaron that one atom shares with its neighbours. By r²SCAN or r²SCAN+rVV10, with the self-interaction taken out, most that we examined had over two thirds of their orbital on seven atoms. Whatever that state's energy, the charges +1 and −1 cross 0.18 eV above the valence-band top and 2.20 eV below the conduction-band bottom, so the acceptor level is at least that deep.", "At a charge of −1, its 4 nearest S (at first 2.56 Å away) move by up to 0.2 Å inwards. At a charge of +1, one S atom nearby moves 1.0 Å, and then has 1 S at 2.09 Å and 1 Si at 2.18 Å, while one other S atom moves 0.9 Å.", "These energies put the crystal 5 meV per atom above its competing phases of other formulas, which is within the functional's error, so it is taken as level with them, which narrows the chemical potentials' range or fixes them.", "These further numbers aren't settled. A state at a charge of 0 isn't counted, since a carrier might trap itself more deeply. If it is counted, then by r²SCAN's own states, at +1, 0 and −1, the metastable (0/−1) lies 0.00 eV above the valence-band top. A carrier in a wide orbital is counted from its band edge there, and moves with it from r²SCAN to HSE06. The energy of a hole in a wide orbital depends on the cell. At its one k-point, the perfect crystal's highest filled level lies 0.18 eV below the valence-band top. At a charge of 0 the search for a trapped hole found one that is bound by 0.32 eV, but only 21% of it lies on its leading atom. The distortion that traps the hole costs 0.18 eV, so that its light would peak at 1.88 eV.", "Whether a charge more positive than 0 is stable isn't known, since that turns on an energy that this method can't give.", "These numbers aren't settled, and are only for information. With the Fermi level at the valence-band top, the formation energy came out at 0.97 eV or less at a charge of 0. A bound isn't a run's energy, but that of the next charge with a weakly bound carrier added.", "With the Fermi level less than 1.23 eV below the conduction-band bottom its energy is below zero, so it would form until it had pushed the Fermi level back."], "on_the_method": {"known_error": "This sort of defect wasn't checked systematically, but donors' levels deeper than 0.1 eV were 0.4 eV from measured ones on average, and anion vacancies' 0.6 eV; formation energies were 0.5 eV off for Schottky and Frenkel pairs, nearly all in halides, and a like calculation of neutral oxygen vacancies was 0.8 eV off."}}, "run_times": {"this_property": ["Our DFT code, r²SCAN single point (28 atoms, 24 k-points): 44 s on 4 vCPUs (AMD EPYC).", "Our DFT code, HSE06 single point with band energies (28 atoms, 30 k-points, bands at 2 k-points): 7.4 min on 32 vCPUs (AMD EPYC).", "Our DFT code, r²SCAN single point with band energies (28 atoms, 36 k-points, bands at 4 k-points): 16 s on 16 vCPUs (AMD EPYC).", "Our DFT code, r²SCAN DFPT Γ-point phonons, permittivity and Born charges with their ground state (28 atoms, 24 k-points, further k-points of its own for the field's response): 5.5 min on 16 vCPUs (AMD EPYC).", "pydefect, finite-size charge corrections, 18 runs: 2 to 6 s each on 4 vCPUs (Intel Xeon), summing to 45 s.", "Its runs, timed or not, include those on the perfect crystal, and any on an element, but not those behind its hull of competing phases."]}}